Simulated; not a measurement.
{"series": "Core levels after a step on several surfaces: first HfCp(NMe₂)₃ binds at X–H and loses NMe₂ as HNMe₂; and in this step N₂H₄ replaces the grafted group's NMe₂ with NHNH₂, releasing HNMe₂", "what_changes": "the surface", "about": "These values are gathered from the members' own records, and the series may have further members that aren't given here. A pair of members is compared in the methods that have both. The methods disagree on it if two put it in opposite orders, each by more than any stated margin, and it's otherwise too close to tell if one is within that margin. Signs are counted likewise. A percentage is null where the mean size is within the margin. Agreement between methods doesn't show that they're right.", "quantities": [{"quantity": "Hf 4f7/2 binding energy from the clean face's vacuum level, in eV", "methods_and_checks": ["Plane-wave PAW DFT in VASP 6.6.1, as the difference of total energies with and without a core hole, corrected on a surface for the hole's periodic images. Each functional takes the same structure, which r²SCAN+rVV10 in our DFT code relaxed, mostly from a learned potential's proposal. Each element's binding energies are tied to one measured line, so the functionals' agreement on their size shows little, and it's their changes between members that test them. The runs have a frozen core, and on our test molecules r²SCAN's 2p shifts of Al, Si, P and S were on average 6 to 7% larger than all-electron PySCF's, by up to 0.6 eV, and some metals' were off by as large a share or more. A small shift whose initial- and final-state parts nearly cancel can be off by a larger one. A member with unlike atoms of an element gives the sort that its note names. Unless the quantity names an element, that atom can be of another element from one member to the next, as the one that binds comes first. Outside metals each face has its own zero, its vacuum level, so a change of binding energy between faces includes that of their potentials, and spectra wouldn't show it as it stands. Members can differ in their site and coverage, and their own records have the known errors."], "members": [{"member": "α-cristobalite SiO₂(101) with 4.9 single silanols per nm²", "note": "4f7/2 of Hf in C7H14HfN3, bonded to 3 N and 5 C, and to O of the surface; its sort is unchecked against measurements", "r²SCAN": 21.67, "HSE06": 21.61, "PBEsol": 21.34}, {"member": "β-Si₃N₄(0001) with 6.0 NH₂ and 6.0 NH per nm²", "note": "4f7/2 of Hf in C7H14HfN3, bonded to 3 N and 5 C, and to N of the surface; its own record has a doubt; its sort is unchecked against measurements", "r²SCAN": 19.68, "HSE06": 19.61, "PBEsol": 19.36}], "agreement": {"margin": 0.1, "all methods": {"on_each_member's_sign": {"agree": 2, "disagree": 0}, "on_each_pair's_order": {"agree": 1, "disagree": 0}}, "HSE06 against r²SCAN": {"on_each_member's_sign": {"agree": 2, "disagree": 0}, "on_each_pair's_order": {"agree": 1, "disagree": 0}, "mean_difference": -0.065, "mean_absolute_difference_as_percent_of_the_mean_size": 0.3, "mean_absolute_difference_in_changes_between_members_as_percent_of_their_mean_size": 0.5}, "PBEsol against r²SCAN": {"on_each_member's_sign": {"agree": 2, "disagree": 0}, "on_each_pair's_order": {"agree": 1, "disagree": 0}, "mean_difference": -0.325, "mean_absolute_difference_as_percent_of_the_mean_size": 1.6, "mean_absolute_difference_in_changes_between_members_as_percent_of_their_mean_size": 0.5}}}, {"quantity": "N 1s binding energy from the clean face's vacuum level, in eV", "methods_and_checks": ["Plane-wave PAW DFT in VASP 6.6.1, as the difference of total energies with and without a core hole, corrected on a surface for the hole's periodic images. Each functional takes the same structure, which r²SCAN+rVV10 in our DFT code relaxed, mostly from a learned potential's proposal. Each element's binding energies are tied to one measured line, so the functionals' agreement on their size shows little, and it's their changes between members that test them. The runs have a frozen core, and on our test molecules r²SCAN's 2p shifts of Al, Si, P and S were on average 6 to 7% larger than all-electron PySCF's, by up to 0.6 eV, and some metals' were off by as large a share or more. A small shift whose initial- and final-state parts nearly cancel can be off by a larger one. A member with unlike atoms of an element gives the sort that its note names. Unless the quantity names an element, that atom can be of another element from one member to the next, as the one that binds comes first. Outside metals each face has its own zero, its vacuum level, so a change of binding energy between faces includes that of their potentials, and spectra wouldn't show it as it stands. Members can differ in their site and coverage, and their own records have the known errors."], "members": [{"member": "α-cristobalite SiO₂(101) with 4.9 single silanols per nm²", "note": "1s of N in C7H14HfN3, bonded to H, N and Hf; its sort is unchecked against measurements", "r²SCAN": 404.56, "HSE06": 404.62, "PBEsol": 404.66}, {"member": "β-Si₃N₄(0001) with 6.0 NH₂ and 6.0 NH per nm²", "note": "1s of N in C7H14HfN3, bonded to 2 H, N and Hf; its own record has a doubt; its sort is unchecked against measurements", "r²SCAN": 404.65, "HSE06": 404.69, "PBEsol": 404.65}], "agreement": {"margin": 0.1, "all methods": {"on_each_member's_sign": {"agree": 2, "disagree": 0}, "on_each_pair's_order": {"agree": 0, "disagree": 0, "too_close_to_tell": 1}}, "HSE06 against r²SCAN": {"on_each_member's_sign": {"agree": 2, "disagree": 0}, "on_each_pair's_order": {"agree": 0, "disagree": 0, "too_close_to_tell": 1}, "mean_difference": 0.05, "mean_absolute_difference_as_percent_of_the_mean_size": 0.0, "mean_absolute_difference_in_changes_between_members_as_percent_of_their_mean_size": null}, "PBEsol against r²SCAN": {"on_each_member's_sign": {"agree": 2, "disagree": 0}, "on_each_pair's_order": {"agree": 0, "disagree": 0, "too_close_to_tell": 1}, "mean_difference": 0.05, "mean_absolute_difference_as_percent_of_the_mean_size": 0.0, "mean_absolute_difference_in_changes_between_members_as_percent_of_their_mean_size": null}}}, {"quantity": "C 1s binding energy from the clean face's vacuum level, in eV", "methods_and_checks": ["Plane-wave PAW DFT in VASP 6.6.1, as the difference of total energies with and without a core hole, corrected on a surface for the hole's periodic images. Each functional takes the same structure, which r²SCAN+rVV10 in our DFT code relaxed, mostly from a learned potential's proposal. Each element's binding energies are tied to one measured line, so the functionals' agreement on their size shows little, and it's their changes between members that test them. The runs have a frozen core, and on our test molecules r²SCAN's 2p shifts of Al, Si, P and S were on average 6 to 7% larger than all-electron PySCF's, by up to 0.6 eV, and some metals' were off by as large a share or more. A small shift whose initial- and final-state parts nearly cancel can be off by a larger one. A member with unlike atoms of an element gives the sort that its note names. Unless the quantity names an element, that atom can be of another element from one member to the next, as the one that binds comes first. Outside metals each face has its own zero, its vacuum level, so a change of binding energy between faces includes that of their potentials, and spectra wouldn't show it as it stands. Members can differ in their site and coverage, and their own records have the known errors."], "members": [{"member": "α-cristobalite SiO₂(101) with 4.9 single silanols per nm²", "note": "1s of C in C7H14HfN3, bonded to H, 2 C and Hf; its sort is unchecked against measurements", "r²SCAN": 290.52, "HSE06": 290.63, "PBEsol": 290.54}, {"member": "β-Si₃N₄(0001) with 6.0 NH₂ and 6.0 NH per nm²", "note": "1s of C in C7H14HfN3, bonded to H, 2 C and Hf; its own record has a doubt; its sort is unchecked against measurements", "r²SCAN": 289.03, "HSE06": 289.13, "PBEsol": 289.07}], "agreement": {"margin": 0.1, "all methods": {"on_each_member's_sign": {"agree": 2, "disagree": 0}, "on_each_pair's_order": {"agree": 1, "disagree": 0}}, "HSE06 against r²SCAN": {"on_each_member's_sign": {"agree": 2, "disagree": 0}, "on_each_pair's_order": {"agree": 1, "disagree": 0}, "mean_difference": 0.105, "mean_absolute_difference_as_percent_of_the_mean_size": 0.0, "mean_absolute_difference_in_changes_between_members_as_percent_of_their_mean_size": 0.7}, "PBEsol against r²SCAN": {"on_each_member's_sign": {"agree": 2, "disagree": 0}, "on_each_pair's_order": {"agree": 1, "disagree": 0}, "mean_difference": 0.03, "mean_absolute_difference_as_percent_of_the_mean_size": 0.0, "mean_absolute_difference_in_changes_between_members_as_percent_of_their_mean_size": 1.3}}}, {"quantity": "shift from the substrate's own line, of a surface atom that the species has changed, in eV", "methods_and_checks": ["Plane-wave PAW DFT in VASP 6.6.1, as the difference of total energies with and without a core hole, corrected on a surface for the hole's periodic images. Each functional takes the same structure, which r²SCAN+rVV10 in our DFT code relaxed, mostly from a learned potential's proposal. Each element's binding energies are tied to one measured line, so the functionals' agreement on their size shows little, and it's their changes between members that test them. The runs have a frozen core, and on our test molecules r²SCAN's 2p shifts of Al, Si, P and S were on average 6 to 7% larger than all-electron PySCF's, by up to 0.6 eV, and some metals' were off by as large a share or more. A small shift whose initial- and final-state parts nearly cancel can be off by a larger one. A member with unlike atoms of an element gives the sort that its note names. Unless the quantity names an element, that atom can be of another element from one member to the next, as the one that binds comes first. Outside metals each face has its own zero, its vacuum level, so a change of binding energy between faces includes that of their potentials, and spectra wouldn't show it as it stands. Members can differ in their site and coverage, and their own records have the known errors."], "members": [{"member": "α-cristobalite SiO₂(101) with 4.9 single silanols per nm²", "note": "1s of surface O bonded to Si, and to Hf of the species; its sort is unchecked against measurements", "r²SCAN": -1.48, "HSE06": -1.49, "PBEsol": -1.41}, {"member": "β-Si₃N₄(0001) with 6.0 NH₂ and 6.0 NH per nm²", "note": "1s of surface N bonded to H and Si, and to Hf of the species; its own record has a doubt; its sort is unchecked against measurements", "r²SCAN": -0.08, "HSE06": -0.08, "PBEsol": -0.09}], "agreement": {"margin": 0.1, "all methods": {"on_each_member's_sign": {"agree": 1, "disagree": 0, "too_close_to_tell": 1}, "on_each_pair's_order": {"agree": 1, "disagree": 0}}, "HSE06 against r²SCAN": {"on_each_member's_sign": {"agree": 1, "disagree": 0, "too_close_to_tell": 1}, "on_each_pair's_order": {"agree": 1, "disagree": 0}, "mean_difference": -0.005, "mean_absolute_difference_as_percent_of_the_mean_size": 0.6, "mean_absolute_difference_in_changes_between_members_as_percent_of_their_mean_size": 0.7}, "PBEsol against r²SCAN": {"on_each_member's_sign": {"agree": 1, "disagree": 0, "too_close_to_tell": 1}, "on_each_pair's_order": {"agree": 1, "disagree": 0}, "mean_difference": 0.03, "mean_absolute_difference_as_percent_of_the_mean_size": 5.1, "mean_absolute_difference_in_changes_between_members_as_percent_of_their_mean_size": 5.7}}}]}